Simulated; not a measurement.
{"formula": "Ti2Fe2Rh2InAl", "space_group": "P-4m2", "property": "orbital make-up of the electronic states", "method": {"name": "r²SCAN, with Löwdin's projections of the states", "program": "our DFT code", "known_error": "In our tests on 61 crystals, our DFT code and VASP agreed within 0.05 eV on a centre and 1 point on a share nine times in ten, but another choice of orbitals often changes a share by 10 to 60% of itself, and typically moves a centre by 0.1 eV, or by 0.3 for an early metal's d and 0.7 for a metal's p."}, "notes": ["Our DFT code projects the states on free atoms' orbitals, made orthogonal by Löwdin's method, and our own script averages over energy, so counts and shares are approximate.", "A shell's centre is the mean energy of the middle 80% of its filled states, over all its element's atoms, and its marks are the means around their 10% and 90% points. Its count includes its share of the bonds, so a formally empty shell has one too.", "Energies are from the Fermi level, and states are counted down to −12 eV, or −17 for Ti 3d, In 5s, In 5p and Al 3p. A shell may have gaps between its marks, so its centre is a mean and needn't be a level. Weight in a distant band can pull a mark far out, and the centre too.", "Densities of states are of both spins, and are converged to about 5%, except beside narrow peaks and in dips. Those at the Fermi level are averaged over about 0.1 eV, so beside a steep edge they take in its tail.", "The rest of the states lies in shells that aren't named, such as most elements' outer s, or in no orbital, as between the atoms. Most metals' empty p shells aren't projected on, so their neighbours' counts and shares take in part of that weight.", "These states are calculated without spin–orbit coupling, which would split In 5p.", "The remaining notes are on the crystal's structure and ground state.", "r²SCAN puts the magnetic metals Cr, Fe and Co too low in energy beside many of their compounds, so one that has been made can seem unstable, most of all where that element is among its competing phases.", "r²SCAN can give a metal moments that are too large, or that the real one lacks, and can choose the wrong order."], "values": {"filled_shells": {"Ti 3d": {"electrons_per_atom": 2.8, "centre_eV": -2.11, "lower_mark_eV": -4.8, "upper_mark_eV": -0.5}, "Fe 3d": {"electrons_per_atom": 6.8, "centre_eV": -2.27, "lower_mark_eV": -4.0, "upper_mark_eV": -0.6}, "Rh 4d": {"electrons_per_atom": 8.4, "centre_eV": -3.1, "lower_mark_eV": -4.6, "upper_mark_eV": -1.5}, "In 5s": {"electrons_per_atom": 1.2, "centre_eV": -6.8, "lower_mark_eV": -8.4, "upper_mark_eV": -2.4}, "In 5p": {"electrons_per_atom": 2.7, "centre_eV": -3.2, "lower_mark_eV": -5.6, "upper_mark_eV": -0.8}, "Al 3p": {"electrons_per_atom": 2.5, "centre_eV": -3.3, "lower_mark_eV": -5.5, "upper_mark_eV": -0.8}}, "states_at_the_fermi_level_per_eV_per_atom": 0.35, "mean_states_per_eV_per_atom_in_ranges_from_the_fermi_level": {"−1.5 to 0 eV": 0.87, "−0.3 to 0 eV": 0.42, "0 to 0.3 eV": 0.5, "0 to 1.5 eV": 0.61}, "shares_at_the_fermi_level_percent": {"Fe 3d": 36, "Ti 3d": 23, "Rh 4d": 18, "Al 3p": 7, "In 5p": 5, "the rest": 10}, "states_at_the_fermi_level_per_eV_per_atom_of_its_element": {"Ti 3d": 0.33, "Fe 3d": 0.5, "Rh 4d": 0.25, "In 5s": 0.012, "In 5p": 0.15, "Al 3p": 0.2}}, "structure": {"cell": {"a": 4.354, "c": 6.099}, "sites": [["Ti", "1a", 0, 0, 0], ["Ti", "1c", 0.5, 0.5, 0.5], ["Fe", "2g", 0, 0.5, 0.26], ["Rh", "2g", 0, 0.5, 0.7298], ["In", "1b", 0.5, 0.5, 0], ["Al", "1d", 0, 0, 0.5]], "relaxed_in": "r²SCAN", "starting_structure": "a calculated one from the Open Quantum Materials Database"}, "ground_state": {"method": "r²SCAN", "program": "our DFT code", "energy_above_hull_meV_per_atom": 101, "magnetic_order": "antiferromagnetic"}, "notes_on_the_results": {"notes": ["Within 1.5 eV of the Fermi level the density of states, per eV and atom and averaged over about 0.1 eV, is highest (1.52) at −0.75 eV. It stays above half of that from −1.38 to −0.48 eV. Within 1.5 eV of the Fermi level it is lowest (0.35) at the Fermi level."]}, "run_times": {"this_property": ["Our DFT code, r²SCAN single point with density of states (8 atoms, 384 k-points, 2,475-point k-mesh for the density of states, spin-polarised): 93 s on 16 vCPUs (AMD EPYC)."]}}